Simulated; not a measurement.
{"formula": "MoO3", "space_group": "P2_1/m", "property": "point defect", "of": {"defect": "Ni on Mo's site"}, "method": {"name": "r²SCAN+rVV10 supercell at one k-point, searched from several starting structures in PBEsol, corrected for its size, and set against HSE06's band edges, with the energies of the states that are stable or nearly so from a larger supercell of 144 atoms", "program": "VASP 6.6.1, with our DFT code for the band edges and the permittivity, and pydefect 0.10.1 for the correction", "known_error": "Twenty-nine levels of Ti to Cu, nearly all in tetrahedral semiconductors, were 0.2 eV from measured ones on average, but both in gaps of over 3.5 eV were 0.8 too high; formation energies were 0.5 eV off for Schottky and Frenkel pairs, nearly all in halides, and a like calculation of neutral oxygen vacancies was 0.8 eV off; those tests had no larger supercell."}, "notes": ["Charges from +2 to −4 were calculated, in a supercell of 72 atoms whose images lie 9.6 Å apart. There, at one mean-value k-point, away from Γ, VASP relaxed 48 defect structures with PBEsol, and then, with r²SCAN+rVV10, the best at each charge that the defect held. A relaxation stops, often at its first step in the second functional, once it is predicted to gain under 4 meV more in the first or 8 meV in the second, and that gain is counted. One that runs out of steps may have up to 50 meV left. The size correction (after Kumagai and Oba) uses a static permittivity of 6 to 29 by axis.", "The remaining notes are on the crystal's structure and ground state.", "The gap in r²SCAN+rVV10 is typically 20 to 30% too narrow, by our tests."], "caution": "Some of these results are doubtful; see the notes after them.", "values": {"host_band_gap_eV": 3.29, "stable_charges": [1, 0, -1, -2, -3], "transition_levels": [{"charges": "+1/0", "above_valence_band_eV": 1.17, "below_conduction_band_eV": 2.11}, {"charges": "0/-1", "above_valence_band_eV": 2.3, "below_conduction_band_eV": 0.99}, {"charges": "-1/-2", "above_valence_band_eV": 2.67, "below_conduction_band_eV": 0.62}, {"charges": "-2/-3", "above_valence_band_eV": 3.12, "below_conduction_band_eV": 0.17}], "formation_energy_with_fermi_level_at_valence_band_top_eV": {"+1": 2.55, "0": 3.72, "-1": 6.01, "-2": 8.68, "-3": 11.8, "-4": 15.94}, "formation_energy_with_fermi_level_in_mid_gap_eV": 3.72, "growth_for_these_energies": {"chemical_potentials_from_elements_at_0_K_eV": {"Ni": -2.21, "Mo": -5.86}, "in_equilibrium_with": ["solid Mo₉O₂₆ from the Materials Project", "solid NiMoO₄ from the Materials Project"]}, "unpaired_electrons": {"+1": 1, "0": 2, "-1": 1, "-2": 4, "-3": 3}, "capture_of_a_carrier": {"charge_before": 1, "captures": "electron", "zero_phonon_line_eV": 2.11, "relaxation_energy_eV": 0.66, "mean_phonon_energy_meV": 88, "huang_rhys_factor": 7.5, "classical_barrier_to_nonradiative_capture_eV": 0.8, "emission_peak_if_radiative_eV": 1.45, "emission_width_at_300_K_eV": 0.59}}, "structure": {"cell": {"a": 3.906, "b": 3.677, "c": 7.076, "beta": 103.56}, "sites": [["Mo", "2e", 0.1672, 0.25, 0.2102], ["O", "2e", 0.2275, 0.25, 0.4517], ["O", "2e", 0.5961, 0.25, 0.1778], ["O", "2e", 0.9438, 0.25, 0.8674]], "relaxed_in": "r²SCAN+rVV10", "starting_structure": "a calculated one from the Materials Project"}, "ground_state": {"method": "r²SCAN+rVV10", "program": "our DFT code", "energy_above_hull_meV_per_atom": 24, "magnetic_order": "none"}, "notes_on_the_results": {"notes": ["Aligned by the mean electrostatic potential, HSE06's valence-band top lies 0.65 eV below r²SCAN+rVV10's, and its conduction-band bottom 0.30 eV above r²SCAN+rVV10's, whose gap is 2.33 eV with the supercell's settings. Unless it is said below, a deep level stays put while those edges move, so its depth changes by that edge's shift.", "With r²SCAN+rVV10, VASP also relaxed the states that are stable or nearly so in a larger supercell, of 144 atoms whose images lie 12.2 Å apart, and corrected them likewise. That changed their energies by −0.04 eV at +1, −0.05 eV at 0, −0.01 eV at −1, −0.03 eV at −2 and −0.16 eV at −3. The results include those changes, while the structures, the relaxation that follows a capture and any other state's energy are the first cell's. Counting from the valence-band top, the first cell alone gave (+1/0) at 1.18 eV; (0/−1) at 2.25 eV; (−1/−2) at 2.69 eV; (−2/−3) at 3.25 eV. A still larger cell might move (−2/−3) by up to as much again, either way.", "At a charge of −3, with three unpaired electrons and 90% of the atoms' spin on one Ni and one O, it has 4 O at 1.67 to 2.04 Å, where Mo had 4 O at 1.67 to 1.94 Å. At a charge of −2, with four unpaired electrons and 85% of the atoms' spin on one Ni and one O, it has 4 O at 1.70 to 1.98 Å, where Mo had 4 O at 1.67 to 1.94 Å. At a charge of −1, with one unpaired electron and 69% of the atoms' spin on one Ni, it has 6 O at 1.81 to 1.96 Å, where Mo had 4 O at 1.67 to 1.94 Å, and lies 0.5 Å off the site, and one O atom has moved 1.0 Å off its site. At a charge of 0, with two unpaired electrons and 85% of the atoms' spin on one Ni and two O, it has 6 O at 1.83 to 1.95 Å, where Mo had 4 O at 1.67 to 1.94 Å, and lies 0.6 Å off the site, and one O atom has moved 1.0 Å off its site. At a charge of +1, with one unpaired electron and 77% of the atoms' spin on two O, it has 6 O at 1.79 to 1.89 Å, where Mo had 4 O at 1.67 to 1.94 Å, and lies 0.6 Å off the site, and one O atom has moved 1.0 Å off its site.", "By these energies the crystal can't form from O₂ at 1000 K and 1 bar (−1.10 eV for O), so the growth that needs the least of that gas is taken, whether or not it is the best.", "At a charge of +1 the defect can capture an electron from the conduction-band bottom, which frees 2.11 eV. The atoms then move, by 1.6 amu^½ Å in mass-weighted distance, and give 0.66 eV to phonons, so the emission peaks at 1.45 eV. Of that relaxation, 0.20 eV is the correction for the cell's size, mostly for the ions' polarisation beyond it. The motion and its forces are only those within the cell. By the forces that set off that motion, the phonons' mean energy is 88 meV, and so the Huang–Rhys factor is 7.5. That makes the band 0.57 eV wide at half its height in the cold, and 0.59 eV at 300 K. The two states' parabolas cross 0.80 eV up, which is the classical barrier to capture without light. Any error in HSE06's gap passes into these energies. Stiff modes rule the phonons' mean energy, so the Huang–Rhys factor is a lower bound. This isn't the light of a transition within Ni's own d or f shells, which wasn't calculated. In our tests in GaN, this method's emission peaks were 0.15 to 0.9 eV too low.", "Where Ni has a partly filled d or f shell, its levels are less sure, since r²SCAN misplaces such a shell. That near the conduction-band bottom, and at so high a charge, (−2/−3) may not lie in the gap at all, given the error of the correction for the cell's size.", "With the Fermi level at the valence-band top, the formation energy is 3.68 eV at a charge of +2. By these runs that charge is never stable, and in a larger cell the defect may not keep it.", "At a charge of −4, where it isn't stable, the last carriers may be the band's own, which only so small a cell holds near the defect. The size correction reaches 2.0 eV in the first supercell, so the energy at a charge of −4 is less sure. The level (−2/−3) lies inside r²SCAN's own conduction band, and would leave the gap if it moved with that edge to HSE06's. Only the nearest neighbours are listed, so longer bonds may be left out. In such a compound of Mo, HSE06's gap may be too wide as well as too narrow, and the levels' depths err with it. The edges' error also passes into the formation energies of charged states, and of those with a shallow or localised carrier.", "The remaining notes are on the crystal's structure and ground state.", "The crystal lies 24 meV per atom above another structure of this formula, in space group P2_1/c."]}, "run_times": {"this_property": ["Our DFT code, r²SCAN single point, 2 runs (8 atoms): 6 s (90 k-points) and 10 s (384 k-points) on 4 vCPUs (AMD EPYC).", "Our DFT code, r²SCAN single point with band energies, 4 runs (8 atoms): from 7 s (90 k-points, bands at 32 k-points) to 10 s (192 k-points, bands at 4 k-points) on 4 vCPUs (AMD EPYC), summing to 33 s.", "Our DFT code, HSE06 single point with band energies (8 atoms, 90 k-points, bands at 7 k-points): 35 s on 16 vCPUs (AMD EPYC).", "Our DFT code, r²SCAN DFPT Γ-point phonons, permittivity and Born charges with their ground state (8 atoms, 90 k-points, further k-points of its own for the field's response): 23 s on 4 vCPUs (Intel Xeon 6975P-C).", "pydefect, finite-size charge corrections, 49 runs: 2 to 4 s each on 4 vCPUs, summing to 2.0 min.", "Its runs, timed or not, include those on the perfect crystal, and any on an element, but not those behind its hull of competing phases."]}}